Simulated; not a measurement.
{"formula": "PtCuAu", "space_group": "Cmcm", "property": "Bader charges", "method": {"name": "r²SCAN, with Bader's analysis of the density", "program": "our DFT code", "known_error": "In our tests on over 100 crystals, our DFT code's and VASP's mean charges of an element differed by 0.01 e in the median, and by about 0.3 e at most, in perchlorates, where our DFT code's match a calculation with all the electrons."}, "notes": ["A Bader charge is not an oxidation state: in a salt it's usually smaller, and in an alloy it also counts how the atoms share the space.", "Our own script averages the atoms' charges, and gives any maximum of the density on a bond between two like atoms of a non-metal or metalloid to those atoms.", "Electrons between the atoms, as in an electride, count as an atom's unless the density has a maximum there.", "The values leave out spin–orbit coupling."], "values": {"mean_charges_e": {"Pt": -0.24, "Cu": 0.43, "Au": -0.2}, "mean_basin_volumes_Å3": {"Pt": 16.6, "Cu": 10.8, "Au": 17.3}}, "structure": {"cell": {"a": 3.754, "b": 11.889, "c": 4}, "sites": [["Pt", "4c", 0, 0.2467, 0.25], ["Cu", "4c", 0, 0.589, 0.25], ["Au", "4c", 0, 0.9208, 0.25]], "relaxed_in": "r²SCAN", "starting_structure": "a calculated one from the Alexandria database"}, "ground_state": {"method": "r²SCAN", "program": "our DFT code", "energy_above_hull_meV_per_atom": 63, "magnetic_order": "none"}, "run_times": {"this_property": ["Our DFT code, r²SCAN single point with Bader charges (6 atoms, 972 k-points): 37 s on 4 vCPUs (Intel Xeon)."]}}